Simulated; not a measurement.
{"title": "Selective deposition: MoCl₅ [molybdenum pentachloride] on a layer of the inhibitor Si(nBu)(OH)₃ [butyltrihydroxysilane] on amorphous SiO₂ with 4.1 OH per nm²", "layer": {"each_molecule_binds_by": "Si(nBu)(OH)₃ + H* → SiC₄H₁₁O₂* + H₂O", "molecules_in_the_full_cell": 4, "molecules_per_nm2": 2.8, "note": "The layer is taken as given here, whether or not it would form and last at a process's temperature."}, "notation": "A star marks what is bound to the surface, and an inhibitor's group is written as its formula in square brackets.", "series": [{"series": "Selective deposition: MoCl₅ [molybdenum pentachloride] on a layer of Si(nBu)(OH)₃ [butyltrihydroxysilane] on each surface", "what_changes": "the surface"}, {"series": "Selective deposition: each precursor on a layer of Si(nBu)(OH)₃ [butyltrihydroxysilane] on amorphous SiO₂ with 4.1 OH per nm²", "what_changes": "the precursor"}, {"series": "Selective deposition: MoCl₅ [molybdenum pentachloride] on a layer of each inhibitor on amorphous SiO₂ with 4.1 OH per nm²", "what_changes": "the inhibitor"}], "method": {"slab": "The slab was cut from a glass that the learned potential PET-MAD-S 1.6 quenched from the melt, and that r²SCAN+rVV10 relaxed to zero stress. Its lower part is held, and the cut bonds there are capped with H or OH. That potential chose which silanols to condense, and annealed the top, and r²SCAN+rVV10 then chose among several forms. Learned potentials proposed the layer's packing. For this record DFT relaxed all but the 34 held atoms of the slab's 169 (Si₃₃C₁₆H₅₂O₆₈), in a periodic cell of 12.05 by 12.04 Å at 91° (1.45 nm²) that is 30 Å high. Those atoms and that height are the full layer's.", "dft": "Plane-wave PAW DFT, with a cutoff of 540 eV (around which the plane waves fade out), the Γ point alone, Gaussian smearing of 0.01 eV and a dipole correction. Each gas is one molecule in a box, at the same cutoff. Structures were converged on r²SCAN+rVV10's own forces, to 0.05 eV/Å, or at worst 0.1, unless a doubt says otherwise, by our optimiser, in which a learned potential only chooses the next point. Each energy is then a single point with a search for lower electronic states, magnetic ones included. The values in HSE06-D3(BJ), optB88-vdW and rev-vdW-DF2 are such single points on r²SCAN+rVV10's structures, and not those methods' own minima or saddles.", "search": "The structures were proposed by the potential PET-MAD (PET-MAD-S 1.6, learned from r²SCAN without spin), with D3(BJ) added. For binding, the whole precursor was dropped on the layer from up to 32 starts, and the lowest were briefly annealed with the layer. A reaction's own start counts as bound too, unless the potential's way in to it has a hump that would hinder it. A lower start behind such a hump is noted, or listed as a reaction if it binds by over 1.8 eV. Each search's energies count from the lowest, in DFT, of a few forms of the layer alone, among them any lower one that it had itself made. These reactions were searched, unless a note says otherwise: the sort that is fastest on the clean face and up to two others, at the roomiest places that the layer leaves, and the likeliest of a few sorts of attack on the inhibitor. For each, the precursor was lowered into the layer from up to 32 starts, held with its bonds half made, and annealed. The lowest structures were climbed to saddles, or scanned along those bonds. Where the top was low, the precursor was also drawn back out by stages, to look for a higher point on its way in. DFT then converged the best path's top and its products, but didn't follow the path between them. A saddle has a negative curvature in DFT along the reacting bonds, and may have soft unstable motions besides. Where none was reached, the top is a structure that springs held, without the springs' energy, which can lie above or below the true saddle. Where the way in has a top too, the values are for the one whose free energy at 500 K is estimated to be higher, and each rate takes whichever is higher by its own method and temperature. A second learned potential also annealed some of the best structures, and its structure is used where DFT found that clearly lower. Where that had lowered a saddle much, its products were also relaxed from there, and are given if they're clearly lower. A lower pose or path, or another reaction altogether, may exist.", "states": "All of these are r²SCAN+rVV10's, unless a key names another method. An atom's number is its place in the cell, and a bonded neighbour is any atom within about 1.3 times the sum of the covalent radii, which at a saddle can be a mere contact. Energies count from the surface before the step, with any arriving gas far away. Atoms' moments are Hirshfeld's. A slab's gap and edges are those of the whole thin slab at its k-points, surface states and underside included, so they aren't the material's own. The dipole is the whole cell's, and is positive where its positive end is on top. The room above a site is the mean distance to the inhibitors' nearest heavy atom from points 1.5, 3 and 4.5 Å above it, each counted up to 6 Å. Positions are those of the precursor and the atoms that hold it, with the vacuum along +z.", "rates": "Rates are by transition-state theory, from each named method's energies on r²SCAN+rVV10's structures, with a value for each temperature. The spread is the range of the methods' logarithms. rev-vdW-DF2 and optB88-vdW are close kin, so their agreement shows little. Gases are ideal, with their translation, rigid rotation, symmetry number and spin. Calculated vibrations are r²SCAN+rVV10's harmonic ones, of the whole molecule and of the surface's light atoms that it engages. A small imaginary one counts as real, and any under 50 cm⁻¹ is raised to that. Vibrations from the clean face are r²SCAN+rVV10's harmonic ones for the same sort of state without the inhibitor, so they leave out any entropy that crowding takes. Estimated vibrations come from a rule of ours, which turns a gas's rigid motions into soft vibrations and is fitted to calculated ones, so their prefactors are only typical ones. On 919 calculated states, most of them outside that fit, it misses the free energy's thermal part by 12% on average (about 13-fold in a rate at 280 °C), and by far more with bulky ligands, so it's shifted to match a like calculated state where there is one. Every site is taken to cover 0.2 nm², to match the calculated one, to ignore its neighbours and to trap each molecule that strikes it while it's empty. Desorption follows from that by detailed balance. “At once” marks a constant over kT/h, about 10¹³ s⁻¹, where this theory fails and no spread is given. A reaction's rate is how fast an unreacted site is converted for good, if that were its only reaction. A product can fall back until its by-product leaves, or until a further step uses it up, which is assumed to take a second. Only the time that a site spends unreacted is counted, so a rate can exceed that step's. The rate includes the wait for a molecule, so it can't exceed the collisions, and methods that all reach that limit may still differ on the barrier. Tunnelling, other conformers and a weakly bound molecule's free gliding are left out, so the spread isn't the whole error. These are single steps on an ideal face, and not rates of growth."}, "known_errors": ["This method's transition states missed our check against measurements: r²SCAN+rVV10 put 18 of 19, mostly of small molecules on silicon and metals, lower against the gas than experiments do, and was off by 0.38 eV on average (76% of their mean size, or 3.7 decades in a rate at 250 °C), and rev-vdW-DF2 by 0.30 eV (59%). A second check judged r²SCAN+rVV10's mean errors by pass marks that we fixed beforehand. Its measurements are mostly of small molecules, and its desorptions mostly of weakly bound ones, near 200 K. The 55 free-energy barriers to desorption from metals were 22% off, mostly too high, which passes, but is no better than guessing one value for all (rev-vdW-DF2 was 30% off, mostly too low, and misses). Without Au and Ag r²SCAN+rVV10's error is 32%, which would miss. The 31 on bare oxides and graphite were 18% off, which passes (rev-vdW-DF2 was 29% off, and misses). The 20 prefactors of desorption were 1.5 decades off, mostly too high, which only just passes, but is no better than guessing one value for all. The 16 free-energy barriers to a first reaction on metals were 26% off, mostly too low, which misses (rev-vdW-DF2 was 26% off, mostly too low, and misses). The 14 free-energy barriers to a layer's decomposition on metals were 51% off, mostly too high, which misses, and is no better than guessing one value for all (rev-vdW-DF2 was 50% off, and misses). The worst was four times too high, in a perfect layer that left its fragments no free site, and 3 more layers gave no value. The 10 chances that a precursor reacts at a collision were 4.2 decades off, too high in 8, which misses, and is no better than guessing one value for all (rev-vdW-DF2 was 4.0 decades off, too high in 8, and misses). About half of those references are our estimates from the dose that saturates a face, whereas the calculation is for its best site. The 12 chances that H₂ or CH₄ reacts at a collision with a metal were 1.6 decades off, too high in 12, which passes (rev-vdW-DF2 was 1.0 decades off, too high in 10, and passes). The 43 full layers' densities were 27% off, which misses. On metals the outcome was right for 42 of 43 molecules that react on heating, and 18 of 27 that leave whole, which misses. Another 5 of its slowest cases hadn't ended. No rate was checked for a precursor of Mo, Ru or Hf, on a native oxide, or for any precursor on a layer.", "The layer is one packing in a small periodic cell, on an ideal slab, and a missing molecule repeats in every cell. A real layer has a range of gaps, and boundaries and dirt, and can spread aside to make room. A co-reactant can also change it, as by hydrolysing a silane's remaining ligands. So these numbers don't say whether a real film grows. No barrier in a layer has been checked against a measurement.", "Forty cases on layers were searched again, from another seed and with twice the effort. In r²SCAN+rVV10, 76 bound states moved by 0.06 eV on average (5% of the binding), and three were lower by 0.2 to 0.9 eV. 126 reactions' tops moved by 0.15 eV (13% of their mean distance from the gas's level): 12 were lower by 0.2 to 1.3 eV, and 14 higher by 0.2 to 1.0. So the fastest rate at 250 °C moved over a hundredfold on 17 of 75 faces. Both searches share their potentials and their rules for sites, and can miss the same path.", "Outside the rates, energies are electronic ones, extrapolated to no smearing, with no zero-point, thermal or entropy terms and no spin–orbit coupling. They hold for this slab and coverage, and the slab's size wasn't varied for this case.", "These are calculated steps on ideal slabs, and no forecast of whether or where a film grows, even where the methods agree. A rule that we built on such steps called 22 of 50 published cases of selective deposition rightly (44%), where always saying “no selectivity” gets 25.", "The SiO₂ slab isn't in its lowest form. The values here count from the slab as it was prepared, unless they say otherwise."], "doubts": ["This is one patch of 1.5 nm² of one glass, whose sites differ from each other and from other patches'. It has strained small rings, and hollows about 5 Å deep."], "on_the_full_layer": {"the_layer_alone": {"room_above_the_roomiest_site_Å": 2.5, "gap_eV": {"r²SCAN+rVV10": 5.04, "HSE06-D3(BJ)": 5.98}, "band_edges_from_the_vacuum_eV": {"r²SCAN+rVV10": {"highest_filled": -7.01, "lowest_empty": -1.97}, "HSE06-D3(BJ)": {"highest_filled": -7.7, "lowest_empty": -1.71}}, "dipole_e_Å": -0.55}, "binding": {"value": {"quantity": "adsorption energy of the whole precursor, which is negative where it binds", "eV": {"r²SCAN+rVV10": -1.09, "HSE06-D3(BJ)": -1.14, "optB88-vdW": -1.23, "rev-vdW-DF2": -0.92}, "agreement": "The slab's 4 methods with dispersion agree on the sign, and span 0.31 eV, or 28% of r²SCAN+rVV10's value."}, "held_by": "bonding of its Mo to an inhibitor's O", "shortest_distances_Å": {"its Mo to an inhibitor's O": 2.22}, "height_of_its_Mo_above_the_undisturbed_layer's_highest_heavy_atom_Å": -0.2, "bader_charge_of_the_bound_molecule_e": -0.1}, "reactions": [{"sort": "exchange of its Cl with the face's O–H", "equation": "O–H* + MoCl₅ → O–MoCl₄* + HCl"}, {"sort": "an attack at the inhibitor's own O–H", "equation": "[C₄H₁₀O₂Si]H* + MoCl₅ → [C₄H₁₀O₂Si]MoCl₄* + HCl", "outcome": "DFT converged a saddle. On the way in between the inhibitors, the potential found no hump that lay above both its own top of the reaction and a level 1.1 eV under the gas.", "doubts": ["Some of these results are doubtful; see the notes after them."], "values": [{"quantity": "energy of the saddle, from the layer and the gas apart", "eV": {"r²SCAN+rVV10": -0.11, "HSE06-D3(BJ)": -0.07, "optB88-vdW": -0.28, "rev-vdW-DF2": 0.04}, "agreement": "The slab's 4 methods with dispersion disagree on the sign, and span 0.32 eV, or 291% of r²SCAN+rVV10's value."}, {"quantity": "barrier, from the bound precursor to the saddle", "eV": {"r²SCAN+rVV10": 0.98, "HSE06-D3(BJ)": 1.06, "optB88-vdW": 0.95, "rev-vdW-DF2": 0.95}, "agreement": "The slab's 4 methods with dispersion span 0.11 eV, or 11% of r²SCAN+rVV10's value."}, {"quantity": "reaction energy with all the products on the surface, from the layer and the gas apart", "eV": {"r²SCAN+rVV10": -0.69, "HSE06-D3(BJ)": -0.7, "optB88-vdW": -0.86, "rev-vdW-DF2": -0.51}, "agreement": "The slab's 4 methods with dispersion agree on the sign, and span 0.35 eV, or 51% of r²SCAN+rVV10's value."}, {"quantity": "reaction energy with its last product in the gas, from the layer and the gas apart", "eV": {"r²SCAN+rVV10": -0.36, "HSE06-D3(BJ)": -0.48, "optB88-vdW": -0.5, "rev-vdW-DF2": -0.24}, "agreement": "The slab's 4 methods with dispersion agree on the sign, and span 0.26 eV, or 72% of r²SCAN+rVV10's value."}], "states": [{"state": "the reaction's top", "energy_eV": -0.11, "lengths_Å": {"H149–Cl171": 1.49, "Mo170–O148": 1.98, "O148–H149": 1.29, "Mo170–Cl171": 2.67}, "height_of_its_Mo_above_the_undisturbed_layer's_highest_heavy_atom_Å": -0.3, "bonded_neighbours_Å": {"O148": "Si134 1.70, Mo170 1.98", "H149": "Cl171 1.49", "Mo170": "O148 1.98, Cl174 2.23, Cl175 2.25, Cl173 2.31, Cl172 2.34, Cl171 2.67", "Cl171": "H149 1.49, Mo170 2.67"}, "bader_charges_e": {"O148": -1.34, "H149": 0.52, "Mo170": 2.2, "Cl171": -0.5}, "moments_muB": {"cell": 1.0, "Mo170": 0.8}, "gap_eV": {"r²SCAN+rVV10": 0.61, "HSE06-D3(BJ)": 1.78}, "dipole_e_Å": -0.41}, {"state": "the products on the surface", "energy_eV": -0.69, "lengths_Å": {"H149–Cl171": 1.32, "Mo170–O148": 1.82, "O148–H149": 2.82, "Mo170–Cl171": 2.88}, "height_of_its_Mo_above_the_undisturbed_layer's_highest_heavy_atom_Å": -0.5, "bonded_neighbours_Å": {"O148": "Si134 1.67, Mo170 1.82", "H149": "Cl171 1.32", "Mo170": "O148 1.82, Cl175 2.24, Cl174 2.28, Cl173 2.33, Cl172 2.36, Cl171 2.88", "Cl171": "H149 1.32, Mo170 2.88"}, "bader_charges_e": {"O148": -1.26, "H149": 0.39, "Mo170": 2.24, "Cl171": -0.35}, "moments_muB": {"cell": 1.0, "Mo170": 0.79}, "gap_eV": {"r²SCAN+rVV10": 0.9, "HSE06-D3(BJ)": 2.1}, "dipole_e_Å": -0.84}, {"state": "the surface without what leaves", "energy_eV": -0.36, "lengths_Å": {"Mo170–O148": 1.78}, "height_of_its_Mo_above_the_undisturbed_layer's_highest_heavy_atom_Å": -0.5, "bonded_neighbours_Å": {"O148": "Si134 1.71, Mo170 1.78", "Mo170": "O148 1.78, Cl175 2.26, Cl174 2.26, Cl173 2.32, Cl172 2.35"}, "bader_charges_e": {"O148": -1.21, "Mo170": 2.22}, "moments_muB": {"cell": 1.0, "Mo170": 0.78}, "gap_eV": {"r²SCAN+rVV10": 0.91, "HSE06-D3(BJ)": 2.13}, "dipole_e_Å": -0.6}], "positions_Å": {"the reaction's top": "Si134 8.39 2.78 17.54; O148 7.65 4.01 18.43; H149 8.08 5.19 18.12; Mo170 7.61 4.65 20.30; Cl171 8.56 6.50 18.63; Cl172 5.42 5.32 19.85; Cl173 9.75 3.82 20.54; Cl174 7.90 6.25 21.82; Cl175 6.80 2.91 21.47"}, "notes_on_the_results": {"doubts": ["Its saddle wasn't followed down to the reactants and the products."]}}], "not_searched": ["The clean face's reaction MoCl₅ → MoCl₄* + Cl* wasn't searched here."], "rates": {"celsius": [250, 400, 550], "gas_pressure_Pa": 10, "log10_collisions_with_a_site_per_second": [4.1, 4.1, 4.0], "the_whole_molecule": {"vibrations": "estimated", "entropy_of_adsorption_J_per_mol_K_at_400_C_and_1_bar": -183, "desorption": {"log10_prefactor_per_second_at_400_C": 17.4, "arrhenius_activation_energy_eV_at_400_C": {"r²SCAN+rVV10": 1.08, "rev-vdW-DF2": 0.91, "optB88-vdW": 1.22, "HSE06-D3(BJ)": 1.13}, "log10_rate_constant_per_second": {"r²SCAN+rVV10": [7.0, 9.4, 10.8], "rev-vdW-DF2": [8.7, 10.7, 11.9], "optB88-vdW": [5.7, 8.3, 10.0], "HSE06-D3(BJ)": [6.6, 9.0, 10.5], "spread": [3.0, 2.4, 1.9]}}, "log10_share_of_sites_taken_if_it_did_not_react": {"r²SCAN+rVV10": [-2.9, -5.3, -6.8], "rev-vdW-DF2": [-4.5, -6.6, -7.8], "optB88-vdW": [-1.5, -4.2, -5.9], "HSE06-D3(BJ)": [-2.4, -4.9, -6.5], "spread": [3.0, 2.4, 1.9]}}, "reactions": [{"equation": "O–H* + MoCl₅ → O–MoCl₄* + HCl"}, {"equation": "[C₄H₁₀O₂Si]H* + MoCl₅ → [C₄H₁₀O₂Si]MoCl₄* + HCl, where the inhibitor's group is in square brackets", "vibrations": "calculated and estimated", "over_its_transition_state_from_the_bound_molecule": {"log10_prefactor_per_second_at_400_C": 13.2, "arrhenius_activation_energy_eV_at_400_C": {"r²SCAN+rVV10": 0.98, "rev-vdW-DF2": 0.96, "optB88-vdW": 0.96, "HSE06-D3(BJ)": 1.07}, "log10_rate_constant_per_second": {"r²SCAN+rVV10": [3.8, 5.9, 7.2], "rev-vdW-DF2": [4.0, 6.0, 7.4], "optB88-vdW": [4.0, 6.0, 7.4], "HSE06-D3(BJ)": [2.9, 5.2, 6.7], "spread": [1.1, 0.8, 0.7]}}, "log10_reverse_rate_constant_per_second": {"r²SCAN+rVV10": [6.3, 7.4, 8.1], "rev-vdW-DF2": [6.6, 7.7, 8.3], "optB88-vdW": [6.2, 7.3, 8.1], "HSE06-D3(BJ)": [5.8, 7.0, 7.8], "spread": [0.8, 0.7, 0.5]}, "desorption_of_its_by_product": {"log10_prefactor_per_second_at_400_C": 14.3, "arrhenius_activation_energy_eV_at_400_C": {"r²SCAN+rVV10": 0.22, "rev-vdW-DF2": 0.16, "optB88-vdW": 0.26}, "log10_rate_constant_per_second": {"r²SCAN+rVV10": [12.2, 12.7, 12.9], "rev-vdW-DF2": [12.7, 13.1, "at once"], "optB88-vdW": [11.8, 12.4, 12.7], "HSE06-D3(BJ)": ["at once", "at once", "at once"]}}, "log10_chance_that_a_colliding_molecule_reacts_before_it_leaves": {"r²SCAN+rVV10": [-3.3, -3.5, -3.6], "rev-vdW-DF2": [-4.7, -4.6, -4.5], "optB88-vdW": [-1.7, -2.3, -2.6], "HSE06-D3(BJ)": [-3.6, -3.8, -3.8], "spread": [3.0, 2.3, 1.9]}, "log10_rate_per_site_per_second_if_it_were_the_only_reaction": {"r²SCAN+rVV10": [0.9, 0.6, 0.4], "rev-vdW-DF2": [-0.5, -0.5, -0.5], "optB88-vdW": [2.5, 1.8, 1.4], "HSE06-D3(BJ)": [0.5, 0.3, 0.2], "spread": [3.0, 2.3, 1.9]}}]}}, "on_the_layer_with_one_molecule_missing": {"the_layer_alone": {"room_above_the_roomiest_site_Å": 3.3, "gap_eV": {"r²SCAN+rVV10": 5.17, "HSE06-D3(BJ)": 6.15}, "band_edges_from_the_vacuum_eV": {"r²SCAN+rVV10": {"highest_filled": -7.35, "lowest_empty": -2.17}, "HSE06-D3(BJ)": {"highest_filled": -8.08, "lowest_empty": -1.93}}, "dipole_e_Å": -0.7}, "binding": {"value": {"quantity": "adsorption energy of the whole precursor, which is negative where it binds", "eV": {"r²SCAN+rVV10": -1.4, "HSE06-D3(BJ)": -1.45, "optB88-vdW": -1.54, "rev-vdW-DF2": -1.21}, "agreement": "The slab's 4 methods with dispersion agree on the sign, and span 0.33 eV, or 24% of r²SCAN+rVV10's value."}, "held_by": "bonding of its Mo to an inhibitor's O, hydrogen bonding of its Cl to the face's H and hydrogen bonding of its Cl to an inhibitor's H", "shortest_distances_Å": {"its Cl to an inhibitor's H": 2.46, "its Cl to the face's H": 2.1, "its Mo to an inhibitor's O": 2.2}, "height_of_its_Mo_above_the_undisturbed_layer's_highest_heavy_atom_Å": -1.6, "bader_charge_of_the_bound_molecule_e": -0.09}, "reactions": [{"sort": "exchange of its Cl with the face's O–H", "equation": "O–H* + MoCl₅ → O–MoCl₄* + HCl", "outcome": "DFT converged a saddle, which in the learned potential leads from the whole precursor to the products. On the way in between the inhibitors, the potential found no hump that lay above both its own top of the reaction and a level 1.1 eV under the gas.", "values": [{"quantity": "energy of the saddle, from the layer and the gas apart", "eV": {"r²SCAN+rVV10": -0.16, "HSE06-D3(BJ)": -0.27, "optB88-vdW": -0.27, "rev-vdW-DF2": 0.02}, "agreement": "The slab's 4 methods with dispersion lie on both sides of zero, and span 0.29 eV, or 181% of r²SCAN+rVV10's value."}, {"quantity": "barrier, from the bound precursor to the saddle", "eV": {"r²SCAN+rVV10": 1.24, "HSE06-D3(BJ)": 1.18, "optB88-vdW": 1.27, "rev-vdW-DF2": 1.23}, "agreement": "The slab's 4 methods with dispersion span 0.09 eV, or 7% of r²SCAN+rVV10's value."}, {"quantity": "that top less the same reaction's on the clean face, each from its own reactants apart, in its own cell and at its own best site, which needn't be the same one", "eV": {"r²SCAN+rVV10": 0.25, "HSE06-D3(BJ)": 0.24, "optB88-vdW": 0.35, "rev-vdW-DF2": 0.33}, "agreement": "The slab's 4 methods with dispersion agree on the sign, and span 0.11 eV, or 44% of r²SCAN+rVV10's value."}, {"quantity": "reaction energy with all the products on the surface, from the layer and the gas apart", "eV": {"r²SCAN+rVV10": -0.39, "HSE06-D3(BJ)": -0.51, "optB88-vdW": -0.53, "rev-vdW-DF2": -0.21}, "agreement": "The slab's 4 methods with dispersion agree on the sign, and span 0.32 eV, or 82% of r²SCAN+rVV10's value."}, {"quantity": "reaction energy with its last product in the gas, from the layer and the gas apart", "eV": {"r²SCAN+rVV10": 0.1, "HSE06-D3(BJ)": -0.07, "optB88-vdW": -0.03, "rev-vdW-DF2": 0.19}, "agreement": "The slab's 4 methods with dispersion disagree on the sign, and span 0.26 eV, or 260% of r²SCAN+rVV10's value."}], "states": [{"state": "the reaction's top", "energy_eV": -0.16, "lengths_Å": {"H95–Cl155": 1.93, "Mo153–O97": 1.93, "O94–H95": 1.04, "H98–O94": 0.99, "Mo153–Cl155": 2.51, "O97–H98": 1.91}, "height_of_its_Mo_above_the_undisturbed_layer's_highest_heavy_atom_Å": -3.1, "bonded_neighbours_Å": {"O94": "H98 0.99, H95 1.04, Si72 1.75", "H95": "O94 1.04", "O97": "Si79 1.62, Mo153 1.93", "H98": "O94 0.99", "Mo153": "O97 1.93, Cl157 2.26, Cl156 2.29, Cl158 2.32, Cl154 2.37, Cl155 2.51", "Cl155": "Mo153 2.51"}, "bader_charges_e": {"O94": -1.37, "H95": 0.65, "O97": -1.4, "H98": 0.66, "Mo153": 2.25, "Cl155": -0.6}, "moments_muB": {"cell": 1.0, "Mo153": 0.79}, "gap_eV": {"r²SCAN+rVV10": 0.57, "HSE06-D3(BJ)": 1.74}, "dipole_e_Å": -0.79}, {"state": "the products on the surface", "energy_eV": -0.39, "lengths_Å": {"H95–Cl155": 1.35, "Mo153–O97": 1.84, "O94–H95": 1.59, "H98–O94": 0.97, "Mo153–Cl155": 2.74, "O97–H98": 3.4}, "height_of_its_Mo_above_the_undisturbed_layer's_highest_heavy_atom_Å": -3.1, "bonded_neighbours_Å": {"O94": "H98 0.97, Si72 1.65", "H95": "Cl155 1.35", "O97": "Si79 1.63, Mo153 1.84", "H98": "O94 0.97", "Mo153": "O97 1.84, Cl156 2.24, Cl157 2.27, Cl158 2.33, Cl154 2.36, Cl155 2.74", "Cl155": "H95 1.35, Mo153 2.74"}, "bader_charges_e": {"O94": -1.43, "H95": 0.45, "O97": -1.31, "H98": 0.63, "Mo153": 2.25, "Cl155": -0.41}, "moments_muB": {"cell": 1.0, "Mo153": 0.77}, "gap_eV": {"r²SCAN+rVV10": 0.77, "HSE06-D3(BJ)": 1.94}, "dipole_e_Å": -0.73}, {"state": "the surface without what leaves", "energy_eV": 0.1, "lengths_Å": {"Mo153–O97": 1.8, "H98–O94": 0.96, "O97–H98": 3.46}, "height_of_its_Mo_above_the_undisturbed_layer's_highest_heavy_atom_Å": -2.7, "bonded_neighbours_Å": {"O94": "H98 0.96, Si72 1.63", "O97": "Si79 1.67, Mo153 1.80", "H98": "O94 0.96", "Mo153": "O97 1.80, Cl156 2.25, Cl157 2.25, Cl158 2.32, Cl154 2.34"}, "bader_charges_e": {"O94": -1.44, "O97": -1.24, "H98": 0.61, "Mo153": 2.22}, "moments_muB": {"cell": 1.0, "Mo153": 0.78}, "gap_eV": {"r²SCAN+rVV10": 0.93, "HSE06-D3(BJ)": 2.14}, "dipole_e_Å": -0.68}]}, {"sort": "an attack at the inhibitor's own O–H", "equation": "[C₄H₁₀O₂Si]H* + MoCl₅ → [C₄H₁₀O₂Si]MoCl₄* + HCl"}], "not_searched": ["The clean face's reaction MoCl₅ → MoCl₄* + Cl* wasn't searched here."], "rates": {"celsius": [250, 400, 550], "gas_pressure_Pa": 10, "log10_collisions_with_a_site_per_second": [4.1, 4.1, 4.0], "the_whole_molecule": {"vibrations": "estimated", "entropy_of_adsorption_J_per_mol_K_at_400_C_and_1_bar": -207, "desorption": {"log10_prefactor_per_second_at_400_C": 18.7, "arrhenius_activation_energy_eV_at_400_C": {"r²SCAN+rVV10": 1.37, "rev-vdW-DF2": 1.18, "optB88-vdW": 1.5, "HSE06-D3(BJ)": 1.42}, "log10_rate_constant_per_second": {"r²SCAN+rVV10": [5.5, 8.4, 10.3], "rev-vdW-DF2": [7.3, 9.8, 11.4], "optB88-vdW": [4.2, 7.4, 9.5], "HSE06-D3(BJ)": [5.0, 8.0, 10.0], "spread": [3.1, 2.4, 1.9]}}, "log10_share_of_sites_taken_if_it_did_not_react": {"r²SCAN+rVV10": [-1.3, -4.3, -6.2], "rev-vdW-DF2": [-3.1, -5.7, -7.4], "optB88-vdW": [-0.3, -3.3, -5.4], "HSE06-D3(BJ)": [-0.9, -4.0, -5.9], "spread": [2.8, 2.4, 2.0]}}, "reactions": [{"equation": "O–H* + MoCl₅ → O–MoCl₄* + HCl", "vibrations": "calculated and from the clean face and estimated", "over_its_transition_state_from_the_bound_molecule": {"log10_prefactor_per_second_at_400_C": 13.2, "log10_rate_constant_per_second": {"r²SCAN+rVV10": [0.7, 3.5, 5.3], "rev-vdW-DF2": [0.8, 3.5, 5.3], "optB88-vdW": [0.4, 3.3, 5.1], "HSE06-D3(BJ)": [1.3, 3.9, 5.6], "spread": [0.9, 0.6, 0.5]}}, "log10_rate_per_site_per_second_if_it_were_the_only_reaction": {"r²SCAN+rVV10": [-0.6, -0.8, -1.0], "rev-vdW-DF2": [-2.4, -2.2, -2.1], "optB88-vdW": [0.1, 0.0, -0.3], "HSE06-D3(BJ)": [0.4, 0.0, -0.3], "spread": [2.8, 2.2, 1.8]}}, {"equation": "[C₄H₁₀O₂Si]H* + MoCl₅ → [C₄H₁₀O₂Si]MoCl₄* + HCl, where the inhibitor's group is in square brackets", "vibrations": "calculated and estimated", "over_its_transition_state_from_the_bound_molecule": {"log10_prefactor_per_second_at_400_C": 14.6, "arrhenius_activation_energy_eV_at_400_C": {"r²SCAN+rVV10": 1.14, "rev-vdW-DF2": 1.09, "optB88-vdW": 1.12, "HSE06-D3(BJ)": 1.16}, "log10_rate_constant_per_second": {"r²SCAN+rVV10": [3.6, 6.0, 7.6], "rev-vdW-DF2": [4.1, 6.4, 7.9], "optB88-vdW": [3.8, 6.2, 7.7], "HSE06-D3(BJ)": [3.4, 5.9, 7.5], "spread": [0.7, 0.5, 0.4]}}, "log10_chance_that_a_colliding_molecule_reacts_before_it_leaves": {"r²SCAN+rVV10": [-1.8, -2.4, -2.7], "rev-vdW-DF2": [-3.2, -3.4, -3.5], "optB88-vdW": [-0.5, -1.2, -1.7], "HSE06-D3(BJ)": [-1.6, -2.2, -2.5], "spread": [2.7, 2.2, 1.8]}, "log10_rate_per_site_per_second_if_it_were_the_only_reaction": {"r²SCAN+rVV10": [2.3, 1.7, 1.4], "rev-vdW-DF2": [1.0, 0.7, 0.5], "optB88-vdW": [3.4, 2.9, 2.3], "HSE06-D3(BJ)": [2.5, 1.9, 1.5], "spread": [2.4, 2.2, 1.8]}}]}}, "run_times": ["annealing of the layer with the learned potential PET-MAD and D3(BJ), 2 runs (152 to 169 atoms): 1,009 to 1,497 s each on 16 vCPUs (AMD EPYC).", "search for the precursor's poses on the layer with the learned potential PET-MAD and D3(BJ), 2 runs (158 to 175 atoms): 1,048 to 1,120 s each on 16 vCPUs (AMD EPYC).", "search for the precursor's reaction in the layer with the learned potential PET-MAD and D3(BJ), 4 runs (158 to 175 atoms): 2,593 to 3,409 s each on 16 vCPUs (AMD EPYC, Intel Xeon).", "r²SCAN+rVV10 relaxation of a molecule in the DFT code, with the learned potential PET-MAD choosing the steps, 2 runs (2 to 6 atoms): 15 to 104 s each on 8 vCPUs (AMD EPYC).", "r²SCAN+rVV10 single point of a molecule in the DFT code, with a search for lower electronic states, 2 runs (2 to 6 atoms): 16 to 59 s each on 8 vCPUs (AMD EPYC).", "r²SCAN+rVV10 relaxation, with the learned potential PET-MAD choosing the steps, 27 runs (152 to 175 atoms): 23 to 994 s each on 16 vCPUs (AMD EPYC, Intel Xeon).", "anneals by molecular dynamics, and relaxations with a learned potential, and not DFT, 6 runs (158 to 175 atoms): 119 to 212 s each on one shared H100.", "r²SCAN+rVV10 single point, with a search for lower electronic states, 19 runs (152 to 175 atoms): 56 to 786 s each on 16 vCPUs (AMD EPYC, Intel Xeon).", "r²SCAN+rVV10 search for a saddle in the DFT code, with the learned potential PET-MAD choosing the steps, 8 runs (158 to 175 atoms): 213 to 572 s each on 16 vCPUs (AMD EPYC, Intel Xeon).", "rev-vdW-DF2 single point, with a search for lower electronic states, 5 runs (152 to 175 atoms): 37 to 209 s each on 16 vCPUs (AMD EPYC, Intel Xeon).", "optB88-vdW single point, with a search for lower electronic states, 5 runs (152 to 175 atoms): 44 to 399 s each on 16 vCPUs (AMD EPYC, Intel Xeon).", "HSE06-D3(BJ) single point, with a search for lower electronic states, 5 runs (152 to 175 atoms): 168 to 1,034 s each on 16 vCPUs (AMD EPYC, Intel Xeon).", "rev-vdW-DF2 single point of a molecule in the DFT code, with a search for lower electronic states, 2 runs (2 to 6 atoms): 15 to 35 s each on 8 vCPUs (AMD EPYC).", "optB88-vdW single point of a molecule in the DFT code, with a search for lower electronic states, 2 runs (2 to 6 atoms): 11 to 36 s each on 8 vCPUs (AMD EPYC).", "HSE06-D3(BJ) single point of a molecule in the DFT code, with a search for lower electronic states (6 atoms): 16 s on one H200.", "HSE06-D3(BJ) single point of a molecule in the DFT code, with a search for lower electronic states (2 atoms): 14 s on 8 vCPUs (AMD EPYC).", "rev-vdW-DF2 single points on 7 structures in the DFT code, with a search for lower electronic states, 2 runs (158 to 175 atoms): 597 to 875 s each on 16 vCPUs (AMD EPYC, Intel Xeon).", "optB88-vdW single points on 7 structures in the DFT code, with a search for lower electronic states, 2 runs (158 to 175 atoms): 695 to 1,778 s each on 16 vCPUs (AMD EPYC, Intel Xeon).", "HSE06-D3(BJ) single points on 7 structures in the DFT code, with a search for lower electronic states, 2 runs (158 to 175 atoms): 2,782 to 5,450 s each on 16 vCPUs (AMD EPYC, Intel Xeon).", "r²SCAN+rVV10 force constants by finite differences in the DFT code, 6 runs (152 to 175 atoms): 146 to 2,311 s each on 16 vCPUs (AMD EPYC, Intel Xeon).", "r²SCAN+rVV10 force constants by finite differences in the DFT code (6 atoms): 446 s on 8 vCPUs (AMD EPYC)."]}